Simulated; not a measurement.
{"material": "amorphous Sn₁₁Te₈₉", "family": "infrared chalcogenide glasses", "design": {"base": "Te", "second": "Sn", "second_percent": 11, "third": null, "third_percent": 0, "fourth": null, "fourth_percent": 0}, "nominal_atomic_percent": {"Sn": 11.0, "Te": 89.0}, "method": "One cell of this glass, which learned potentials quenched from the melt and DFT then relaxed. One cell's values scatter about the glass's. The melts were cooled under a load, which was chosen to bring six trial glasses near their measured densities. So fast a quench leaves more disorder than a real glass has, and the composition may really crystallise or unmix. VASP then calculated the cells in r²SCAN+rVV10 at one k-point, without spin. A cell counts as relaxed if no force is over 0.15 eV/Å. A learned potential proposes how the ions follow a strain or a field, and directions in which it slides are pinned. That can leave one cell's modulus a fifth too high. The moduli are Voigt's averages, an upper bound. Neighbours are counted within 0.4 Å of the sum of their covalent radii but not across four-membered rings, and their means are over the atoms. The mean bond length averages each kind of bond's median. The formation energy is from the elements' crystals and molecules, whose runs had their own cutoff and k-meshes, with no correction. The electrons' responses are plain r²SCAN's. The spectrum is of independent electrons on a finer mesh, with the empty bands raised by HSE06's shift. Tauc's line is fitted where α is 100,000 to 400,000 per cm. The index is at 1550 nm, from that spectrum alone. The index leaves out the defects' absorption, below the Tauc gap or under 0.25 eV in r²SCAN. A nearly gapless cell's index can be a fifth from the others'.", "check_against_measurements": {"summary": "Against measurements on chalcogenide films and glasses, this method's mean error, and its root-mean-square error in a change, were: density 3% low and 4% (32 cases, and 1 with no value); Young's modulus 14% low and 20% (32 cases); index 7% high and 11% (18 cases); dielectric constant κ 4% high and 24% (8 cases, and 2 with no value); Tauc gap 22% low and 29% (27 cases). Over amorphous materials of all sorts, they were 1% high and 2% for 50 bond lengths, and 1% high and 13% for 53 coordination numbers. Between like materials the Tauc gap did no better than predicting no change. There were too few cases to judge dielectric constant κ. No formation energy or thermal conductivity was compared.", "properties": {"density": {"bar": "met", "least_change_taken_as_resolved": "10%"}, "Young's modulus": {"bar": "missed, with an error in a change of 20%, against a bar of 13% and 44% for predicting no change", "least_change_taken_as_resolved": "22%"}, "refractive index": {"bar": "missed, with an error in a change of 11%, against a bar of 3.5% and 22% for predicting no change", "least_change_taken_as_resolved": "13%"}, "mean bond length": {"bar": "missed, with an error in a change of 2.7% among films, against a bar of 2% and 22% for predicting no change", "least_change_taken_as_resolved": "4%"}, "mean coordination number": {"bar": "missed, with an error in a change of 13% (15% among films), against a bar of 10% and 69% for predicting no change", "least_change_taken_as_resolved": "17%"}}, "failed": {"Tauc gap, between like materials": "an error in a change of 29%, against a bar of 9% and 24% for predicting no change"}}, "atoms_in_the_cell": {"Sn": 11, "Te": 89}, "density_g_per_cm3": 5.947, "youngs_modulus_gpa": 22.502, "mean_coordination": 2.6, "mean_bond_length_angstrom": 2.911, "formation_energy_ev_per_atom": 0.055, "refractive_index": 5.666, "bulk_modulus_gpa": 18.573, "shear_modulus_gpa": 8.667, "hse06_gap_between_levels_at_gamma_ev": 0.291, "failures": ["It gave no response to a field. Its gap in r²SCAN is under 0.25 eV, which is too narrow for a finite field."], "structure_from_the_learned_potential": {"cubic_cell_side_angstrom": 15.083, "positions_angstrom": {"Sn": [[12.753, 14.825, 1.157], [1.43, 2.611, 0.376], [2.68, 10.538, 10.831], [11.154, 5.714, 9.489], [2.486, 6.861, 8.719], [14.236, 3.932, 2.845], [13.324, 8.887, 10.286], [13.139, 11.858, 13.093], [4.628, 7.241, 5.474], [1.341, 3.846, 6.79], [7.441, 6.073, 7.875]], "Te": [[1.59, 6.64, 12.912], [1.304, 13.207, 9.987], [15.076, 13.393, 14.957], [1.802, 6.639, 5.814], [14.36, 11.318, 2.251], [5.065, 13.491, 4.394], [14.971, 1.182, 2.48], [12.176, 1.283, 5.695], [10.129, 11.244, 2.087], [7.934, 1.487, 12.249], [12.058, 1.695, 10.983], [4.5, 10.532, 5.127], [5.59, 3.673, 0.808], [1.872, 10.801, 4.119], [7.628, 14.464, 1.102], [5.754, 9.741, 2.587], [2.906, 14.715, 11.86], [9.8, 4.45, 6.895], [9.076, 12.227, 14.722], [14.231, 10.973, 8.152], [8.072, 7.498, 4.885], [12.768, 2.458, 8.374], [0.494, 0.61, 13.282], [7.405, 13.328, 11.632], [11.21, 10.166, 5.43], [5.404, 4.454, 6.371], [10.765, 5.508, 0.942], [10.676, 7.265, 5.963], [13.779, 4.201, 5.722], [3.713, 7.578, 11.352], [12.524, 6.641, 12.051], [13.336, 6.963, 8.025], [3.772, 4.082, 8.606], [7.921, 12.587, 3.675], [8.076, 4.636, 4.362], [11.076, 12.306, 8.993], [5.135, 12.803, 14.641], [5.225, 8.178, 8.216], [5.775, 5.639, 2.764], [14.096, 7.147, 3.192], [3.068, 4.179, 13.159], [2.11, 4.529, 2.774], [0.418, 7.076, 0.7], [4.828, 10.327, 13.419], [11.331, 3.818, 3.078], [3.224, 12.142, 1.748], [9.779, 3.452, 11.126], [9.761, 1.2, 1.947], [7.349, 4.662, 14.016], [10.379, 14.298, 6.507], [2.14, 10.031, 0.321], [12.389, 9.796, 0.143], [3.514, 0.549, 0.942], [13.941, 9.633, 5.675], [1.733, 9.784, 8.126], [12.993, 13.147, 3.831], [12.832, 1.943, 14.086], [11.06, 10.484, 11.13], [14.691, 14.578, 5.905], [4.8, 1.313, 13.688], [6.919, 1.436, 7.351], [0.17, 9.695, 12.256], [2.758, 2.546, 4.617], [0.126, 5.126, 9.671], [9.329, 0.709, 8.549], [5.757, 0.998, 3.082], [8.237, 11.915, 8.427], [3.298, 0.563, 7.453], [6.404, 7.302, 14.185], [1.588, 3.021, 11.002], [8.054, 7.516, 11.53], [6.896, 5.024, 10.602], [7.045, 10.587, 11.638], [9.433, 8.015, 9.034], [10.942, 13.892, 13.551], [10.618, 8.112, 13.617], [11.485, 7.757, 2.474], [14.25, 4.573, 14.914], [2.347, 13.38, 6.008], [5.887, 2.162, 10.512], [8.193, 8.762, 0.642], [0.606, 1.299, 8.21], [5.199, 14.042, 9.828], [8.064, 1.529, 4.788], [3.744, 8.048, 1.82], [4.946, 11.515, 8.731], [10.115, 2.587, 14.606], [8.018, 10.698, 5.906], [13.779, 13.614, 10.755]]}}, "structure_relaxed_by_dft": {"cubic_cell_side_angstrom": 15.235, "positions_angstrom": {"Sn": [[12.741, 14.9, 1.198], [1.292, 2.547, 0.34], [2.476, 10.594, 10.935], [11.173, 5.706, 9.606], [2.477, 6.744, 8.924], [14.326, 3.948, 2.845], [13.292, 8.986, 10.278], [13.294, 12.065, 13.132], [4.723, 7.226, 5.588], [1.57, 3.748, 6.641], [7.475, 6.118, 8.151]], "Te": [[1.753, 6.574, 13.202], [1.379, 13.326, 10.039], [15.122, 13.591, 15.042], [1.917, 6.608, 5.965], [14.757, 11.708, 2.327], [5.336, 13.28, 4.713], [14.993, 1.155, 2.48], [12.444, 1.382, 5.687], [10.712, 11.424, 1.426], [7.936, 1.308, 12.433], [12.424, 1.784, 11.089], [4.527, 10.457, 5.239], [5.459, 3.775, 1.04], [1.937, 10.943, 4.052], [7.683, 14.597, 1.505], [5.836, 9.672, 2.613], [2.839, 14.982, 12.094], [9.775, 4.591, 6.892], [9.236, 12.517, 14.556], [14.473, 11.016, 8.175], [8.148, 7.722, 4.9], [12.969, 2.505, 8.423], [0.325, 0.687, 13.297], [7.571, 13.79, 11.712], [11.276, 10.257, 5.549], [5.58, 4.506, 6.475], [10.745, 5.514, 1.062], [10.698, 7.399, 6.12], [14.105, 4.176, 5.76], [3.753, 7.579, 11.511], [12.541, 6.753, 12.082], [13.349, 6.939, 8.148], [3.846, 4.048, 8.664], [7.993, 12.302, 4.072], [7.996, 4.871, 4.437], [11.3, 12.519, 9.024], [5.559, 12.793, 14.63], [5.238, 8.151, 8.381], [5.662, 6.014, 2.763], [14.147, 7.159, 3.189], [3.104, 4.093, 13.339], [2.003, 4.628, 2.755], [0.436, 7.151, 0.805], [4.83, 10.426, 13.248], [11.416, 3.869, 3.221], [3.749, 12.259, 1.552], [10.002, 3.243, 11.101], [9.792, 1.363, 2.181], [7.334, 4.773, 14.514], [10.602, 14.593, 6.536], [2.282, 10.318, 0.24], [12.525, 9.949, 15.159], [3.307, 0.523, 1.063], [13.978, 9.637, 5.759], [1.701, 9.667, 8.199], [13.164, 13.228, 3.985], [12.776, 2.108, 14.399], [11.111, 10.688, 11.18], [14.95, 14.767, 5.821], [4.687, 1.163, 14.026], [7.223, 1.639, 7.686], [15.196, 9.771, 12.329], [2.771, 2.536, 4.403], [0.089, 5.112, 10.002], [9.769, 0.955, 8.68], [6.043, 0.805, 3.397], [8.559, 12.393, 8.484], [3.445, 0.321, 7.606], [6.263, 7.373, 14.309], [1.666, 3.035, 11.038], [8.132, 7.688, 11.696], [7.135, 5.02, 10.823], [6.694, 10.833, 11.086], [9.534, 8.092, 9.155], [11.148, 14.133, 13.345], [10.451, 8.178, 13.482], [11.566, 7.829, 2.433], [14.218, 4.57, 15.055], [2.297, 13.276, 5.852], [5.994, 2.245, 10.586], [8.056, 8.925, 0.484], [0.847, 1.3, 8.177], [5.18, 14.454, 10.028], [8.209, 1.71, 4.955], [3.612, 8.184, 1.816], [4.907, 11.739, 9.095], [10.072, 2.568, 14.896], [8.065, 10.651, 6.348], [14.013, 13.66, 10.748]]}}, "run_times": ["melt and quench on a learned NEP in LAMMPS, and an anneal on PET-MAD-S 1.6, 6 runs (100 atoms): 614 to 825 s each on 4 vCPUs (Intel Xeon).", "r²SCAN+rVV10 relaxation in VASP, 6 runs (100 atoms): 725 to 2,831 s each on 16 vCPUs (AMD EPYC, Intel Xeon).", "r²SCAN response to a field in VASP, with no result, 3 runs: 128 to 144 s each on 16 vCPUs (AMD EPYC).", "r²SCAN+rVV10 elastic constants in VASP, 6 runs (100 atoms): 1,142 to 2,192 s each on 16 vCPUs (AMD EPYC).", "HSE06 levels in VASP, 4 runs (100 atoms): 187 to 392 s each on 16 vCPUs (AMD EPYC).", "r²SCAN optical spectrum in VASP, 4 runs (100 atoms): 408 to 1,029 s each on 16 vCPUs (AMD EPYC, Intel Xeon).", "r²SCAN response to a field in VASP (100 atoms): 5,621 s on 16 vCPUs (AMD EPYC).", "r²SCAN+rVV10 force constants in VASP (100 atoms): 1,184 s on 16 vCPUs (AMD EPYC)."]}